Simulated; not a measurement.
{"formula": "CoRhPd", "space_group": "I4mm", "property": "magnetic ground state among collinear orders", "method": {"name": "r²SCAN", "program": "dft", "known_error": "On metals of V to Ni other than oxides and halides in our tests, it told rightly whether a magnet has a net moment or is an antiferromagnet in 82 of 96, made strong magnets' net moments 14% too large on average, and gave moments to 13 of 22 that have no magnetic order. Its competing phases and elements may have used any of our builds. Put on one zero, their energies agreed within 0.13 meV per atom in nine of ten, but about one magnetic run in fifty ended in another state."}, "notes": ["The moments are spins alone, and a site's is that within a sphere whose radius is about 0.4 of its atom's shortest bond.", "Moments that are too large can reverse the polarisation's sign, as they do in iron.", "r²SCAN puts the magnetic metals Cr, Fe and Co too low in energy beside many of their compounds, so one that has been made can seem unstable, most of all where that element is among its competing phases.", "In our tests r²SCAN made most magnetic metals' net moments too large, a few by over half. A weak moment can be several times too large, and even a large one may not be real."], "caution": "Some of these results are doubtful; see the notes after them.", "structure": {"cell": {"a": 2.701, "c": 11.066}, "sites": [["Co", "2a", 0, 0, 0], ["Rh", "2a", 0, 0, 0.3494], ["Pd", "2a", 0, 0, 0.6643]], "relaxed_in": "r²SCAN", "starting_structure": "a calculated one from the Alexandria database"}, "values": {"magnetic_order": "ferromagnetic", "kind_of_order_is_decided_in_this_method": true, "net_moment_μB_per_formula_unit": 3.46, "magnetisation_T": 1.0, "site_moments_μB": {"Co": 2.28, "Rh": 0.94, "Pd": 0.37}, "spin_polarisation_at_fermi_level_percent": -52, "list_of_orders": [{"order": "parallel spins", "energy_meV_per_magnetic_atom": 0}, {"order": "spins opposed in none of the Co–Rh pairs at 2.54 Å, none of the Co–Co pairs at 2.70 Å and all of the Co–Rh pairs at 3.87 Å", "energy_meV_per_magnetic_atom": 74}, {"order": "spins opposed in 1/4 of the Co–Rh pairs at 2.54 Å, half of the Co–Co pairs at 2.70 Å and none of the Co–Rh pairs at 3.87 Å (0.5 μB on Rh)", "energy_meV_per_magnetic_atom": 238}]}, "ground_state": {"method": "r²SCAN", "program": "dft", "energy_above_hull_meV_per_atom": 37}, "notes_on_the_results": {"notes": ["By their coarse meshes of k-points, the list's energies can be several meV off.", "The polarisation is averaged over about 0.1 eV, and is negative since it favours the minority spin.", "This is the lowest state found from 12 collinear starts. The list's distances and energies, per Co, are from rougher runs with fewer k-points, on the structure relaxed from parallel spins. With the two compared states relaxed and with the full k-points, the best other state lies 72 meV per Co higher. The list leaves out further states, from +250 up.", "The ground state leaves out spin–orbit coupling, which is strong on Rh, and can change or remove the moments, and with them the order and any gap."]}}